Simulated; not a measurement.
{"formula": "TeO2", "space_group": "C2/c", "property": "point defect", "of": {"defect": "Nb on Te's site"}, "method": {"name": "r²SCAN+rVV10 supercell at one k-point, searched from several starting structures in PBEsol, relaxed in VASP, given its energies by single points in our DFT code, corrected for its size, and set against HSE06's band edges", "program": "VASP 6.6.1 for the supercells' structures, with our DFT code for their energies, our DFT code for the band edges and the permittivity, and pydefect 0.10.1 for the correction", "known_error": "Twenty donors' levels were 0.15 eV from measured ones on average, but the seven deeper than 0.1 eV were 0.4 off and the worst 1.4; formation energies were 0.5 eV off for Schottky and Frenkel pairs, nearly all in halides, and a like calculation of neutral oxygen vacancies was 0.8 eV off. All those tests but the oxygen vacancies' had VASP's energies for the supercells, and not our DFT code's. The cells weren't relaxed again in our DFT code, which would usually change the energies only slightly. A capture's relaxation and emission peak are more sensitive to that."}, "notes": ["Charges from +1 to −3 were calculated, in a supercell of 48 atoms whose images lie 9.5 Å apart. There, at one mean-value k-point, away from Γ, VASP relaxed 20 defect structures with PBEsol, and then, with r²SCAN+rVV10, the best at each charge that the defect held. A relaxation stops, often at its first step in the second functional, once it is predicted to gain under 4 meV more in the first or 8 meV in the second, and that gain is counted. One that runs out of steps may have up to 50 meV left. The size correction (after Kumagai and Oba) uses a static permittivity of 5 to 21 by axis.", "The remaining notes are on the crystal's structure and ground state.", "The gap in r²SCAN+rVV10 is typically 20 to 30% too narrow, by our tests."], "caution": "Some of these results are doubtful; see the notes after them.", "values": {"host_band_gap_eV": 3.77, "stable_charges": [1, -1, -3], "further_charges_may_be_stable": true, "transition_levels": [{"charges": "+1/-1", "above_valence_band_eV": 1.85, "below_conduction_band_eV": 1.92}, {"charges": "-1/-3", "above_valence_band_eV": null, "below_conduction_band_eV": null}], "formation_energy_with_fermi_level_at_valence_band_top_eV": {"+1": 0.81, "0": 2.75, "-1": 4.52, "-2": 8.03, "-3": 11.26}, "formation_energy_with_fermi_level_in_mid_gap_eV": 2.63, "growth_for_these_energies": {"favours_the_defect": "most", "chemical_potentials_from_elements_at_0_K_eV": {"Nb": -6.22, "Te": 0.0}, "in_equilibrium_with": ["elemental Te", "solid Nb₂Te₄O₁₃ from the Materials Project"]}, "capture_of_a_carrier": {"charge_before": 0, "captures": "hole", "zero_phonon_line_eV": 1.94, "relaxation_energy_eV": 1.6, "mean_phonon_energy_meV": null, "huang_rhys_factor": null, "classical_barrier_to_nonradiative_capture_eV": null, "emission_peak_if_radiative_eV": null, "emission_width_at_300_K_eV": null}}, "structure": {"cell": {"a": 7.236, "b": 4.925, "c": 5.256, "beta": 101}, "sites": [["Te", "4e", 0, 0.1785, 0.25], ["O", "8f", 0.1559, 0.0791, 0.6155]], "relaxed_in": "r²SCAN+rVV10", "starting_structure": "a calculated one from the Alexandria database"}, "ground_state": {"method": "r²SCAN+rVV10", "program": "our DFT code", "energy_above_hull_meV_per_atom": 11, "magnetic_order": "none"}, "notes_on_the_results": {"notes": ["Aligned by the mean electrostatic potential, HSE06's valence-band top lies 0.49 eV below r²SCAN+rVV10's, and its conduction-band bottom 0.29 eV above r²SCAN+rVV10's, whose gap is 2.99 eV with the supercell's settings. These values leave out spin–orbit coupling, which narrows the ground state's gap by 0.05 eV. Unless it is said below, a deep level stays put while those edges move, so its depth changes by that edge's shift.", "The formation energies and levels are from single points in our DFT code with r²SCAN+rVV10, at the same k-point, on the structures that VASP relaxed: the perfect cell's and the defect's at charges of +1, 0, −1, −2 and −3. The elements' energies are our DFT code's too, as the chemical potentials are. The structures, the spins, the orbitals that decide which states count and the relaxation that follows a capture are VASP's. So are r²SCAN's own gap and band edges above, and the energy by which the perfect crystal traps a carrier, which therefore compares only roughly with the energies here.", "The level (+1/−1) takes more than one electron at once, but there the charge 0 lies 0.08 eV higher, so near that a negative U isn't shown.", "At a charge of +1, it has 5 O at 1.90 to 2.27 Å, where Te had 4 O at 1.92 to 2.09 Å. At a charge of −1, it has 5 O at 1.79 to 2.15 Å, where Te had 4 O at 1.92 to 2.09 Å, and lies 0.3 Å off the site, and one O atom has moved 2.2 Å off its site. At a charge of −3, it has 5 O at 1.80 to 2.19 Å, where Te had 4 O at 1.92 to 2.09 Å, and lies 0.3 Å off the site, and one O atom has moved 2.2 Å off its site.", "At a charge of 0 the defect can capture a hole from the valence-band top, which frees 1.94 eV. The atoms then move, and give 1.60 eV to phonons, so the emission peaks at 0.34 eV. Of that relaxation, 0.05 eV is the correction for the cell's size, mostly for the ions' polarisation beyond it. The motion and its forces are only those within the cell. By the forces that set off that motion, the phonons' mean energy is 28 meV, and so the Huang–Rhys factor is 58. That makes the band 0.50 eV wide at half its height in the cold, and 0.71 eV at 300 K. The two states' parabolas cross 0.02 eV up, which is the classical barrier to capture without light. Any error in HSE06's gap passes into these energies. This capture is at the level (+1/0), 1.94 eV above the valence-band top and 1.83 eV below the conduction-band bottom. That isn't among the levels above, since the state at a charge of 0 misses being stable by 0.08 eV where it comes nearest. In that state, with one unpaired electron and 59% of the atoms' spin on one Te, it has 5 O at 1.79 to 2.12 Å, where Te had 4 O at 1.92 to 2.09 Å, and one O atom has moved 2.1 Å off its site. The atoms' path between the two charges isn't known, so the phonons' energy, the Huang–Rhys factor and the barrier can't be trusted. This isn't the light of a transition within Nb's own d or f shells, which wasn't calculated. By these energies so much of what the capture frees goes to phonons that it would hardly give light, so its peak and width are only for information. In our tests in GaN, this method's emission peaks were 0.15 to 0.9 eV too low.", "At a charge of +1 and −3 at least one starting structure didn't settle, or rearranged the whole cell, and is left out. Where Nb has a partly filled d or f shell, its levels are less sure, since r²SCAN misplaces such a shell.", "O₂ is taken as no richer than at 1000 K and 1 bar, and all else is at 0 K. With the Fermi level less than 0.02 eV below the conduction-band bottom its energy is below zero, so it would form until it had pushed the Fermi level back.", "The size correction reaches 2.2 eV, so the energy at a charge of −3 is less sure. By this method, the last electron at a charge of −3 is bound hardly more deeply, if at all, than one that traps itself in the perfect crystal, which gains 0.29 eV with its self-interaction avoided. So it may belong or pass to the host, and that charge may not be stable. Each charge's spin was chosen at a k-point that splits degenerate levels, and in PBEsol unless another came close there, so a higher one may be the true one. Only the nearest neighbours are listed, so longer bonds may be left out. HSE06 often makes so wide a gap too narrow, by a few tenths of an eV or, in the widest, by over 2 eV, so levels may lie further from one edge or both than is given, and one just inside the true gap may be missed. The edges' error also passes into the formation energies of charged states, and of those with a shallow or localised carrier.", "At one or more charges, the potentials at the distant atoms, on which the correction for the supercell's size is aligned, disagree among themselves. So that correction is unusually uncertain there, and the values that it's likeliest to spoil aren't given.", "The remaining notes are on the crystal's structure and ground state.", "The crystal lies 11 meV per atom above another structure of this formula, a measured one (COD 1530871) in space group P4_32_12, whose strongest bonds, judged by their lengths, form a three-dimensional network."]}, "run_times": {"this_property": ["Our DFT code, r²SCAN single point, 2 runs (6 atoms): 4 s (128 k-points) and 5 s (400 k-points) on 4 vCPUs (AMD EPYC).", "Our DFT code, r²SCAN single point with band energies, 3 runs (6 atoms, 128 k-points): from 5 s (bands at 58 k-points) to 10 s (bands at 180 k-points) on 4 vCPUs (AMD EPYC), summing to 20 s.", "Our DFT code, HSE06 single point with band energies (6 atoms, 75 k-points, bands at 4 k-points): 20 s on 16 vCPUs (AMD EPYC).", "Our DFT code, r²SCAN single point with band energies (6 atoms, 192 k-points, bands at 4 k-points): 8 s on 4 vCPUs (AMD EPYC).", "Our DFT code, r²SCAN DFPT Γ-point phonons, permittivity and Born charges with their ground state (6 atoms, 128 k-points, further k-points of its own for the field's response): 16 s on 16 vCPUs (AMD EPYC).", "pydefect, finite-size charge corrections, 25 runs: 2 to 3 s each on 4 vCPUs (AMD EPYC), summing to 68 s.", "Our DFT code, r²SCAN+rVV10 single point, 6 runs (48 atoms, 1 k-point): from 26 s to 65 s (spin-polarised, charged cell) on 4 vCPUs (Intel Xeon), summing to 3.8 min.", "Our DFT code, r²SCAN+rVV10 single point with band energies (6 atoms, 192 k-points, bands at 4 k-points): 11 s on 4 vCPUs (Intel Xeon).", "Its runs, timed or not, include those on the perfect crystal, and any on an element, but not those behind its hull of competing phases."]}}